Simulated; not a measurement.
{"formula": "Mg3Cd", "space_group": "P6_3/mmc", "property": "relaxed structure and ground state", "method": {"name": "r²SCAN+D3", "program": "dft", "in_general": "The crystal is relaxed with density functional theory in a plane-wave PAW code, using r²SCAN+D3, with spin. That is r²SCAN, a meta-GGA functional, with the D3(BJ) correction for dispersion forces. DFT starts from a learned potential's guess (PET-MAD or PET-OMat) where that lies near the starting structure, and from the starting structure too where the guess goes far. A few collinear magnetic orders are tried wherever a moment survives, and the relaxation keeps the starting symmetry unless such an order lowers it. All this is at 0 K, for perfectly ordered crystals, without zero-point energy, spin–orbit coupling or a Hubbard U. D3 adds an attraction between pairs of atoms, whose strength goes by their elements and their numbers of neighbours. It is used with Becke–Johnson damping and without its three-body term. D4 has one, but its pair terms differ too, since they depend on charges and have other fitted numbers. In the binding between layers, chains or molecules, that difference outweighed the triples in about half of 38 crystals that we compared. For some elements the pairs' strength can change abruptly with the number of neighbours, which put steps of up to 75 meV per atom in the energies of their measured crystals as we scaled the cells. Such steps turned up with Cr, Mn, Fe, Co, Ni, Ge, Mo, Tc, Ru, Pd, In, Sn, W, Re, Tl and Pb, though seldom with some of them."}, "structure": {"cell": {"a": 6.234, "c": 4.939}, "sites": [["Mg", "6h", 0.8315, 0.663, 0.25], ["Cd", "2c", "1/3", "2/3", 0.25]], "relaxed_in": "r²SCAN+D3", "starting_structure": "a calculated one from the Materials Project", "before_relaxation": {"space_group": "P6_3/mmc", "cell": {"a": 6.3, "c": 4.947}, "sites": [["Mg", "6h", 0.8325, 0.665, 0.25], ["Cd", "2c", "1/3", "2/3", 0.25]]}}, "values": {"volume_Å3_per_atom": 20.78, "density_g_per_cm3": 3.7, "formation_energy_eV_per_atom": -0.081, "band_gap_eV": 0.0, "magnetic_order": "none"}, "notes_on_the_results": {"notes": ["Relaxed Mg₃Cd: space group P6_3/mmc, 8 atoms in the primitive cell, 20.78 Å³ per atom, 3.70 g/cm³", "Neighbours: Mg has 4 Cd (2 at 3.04 and 2 at 3.12 Å) and 8 Mg (4 at 3.07, 2 at 3.08 and 2 at 3.15 Å) [anticuboctahedron]. Cd has 12 Mg (6 at 3.04 and 6 at 3.12 Å) [anticuboctahedron].", "Formation energy: −0.081 eV per atom, from hcp Mg (space group P6_3/mmc) and hcp Cd (space group P6_3/mmc).", "Magnetism: no moments survive from a start with parallel spins.", "Band gap (r²SCAN+D3): none, so it is a metal. The density of states at the Fermi level, averaged over about 0.1 eV, is 0.27 per eV per atom."]}, "run_times": {"this_calculation": ["r²SCAN+D3 single point, 4 runs (8 atoms): from 5 s (252 k-points, light settings) to 9 s (640 k-points) on 4 vCPUs (AMD EPYC), summing to 30 s.", "r²SCAN+D3 relaxation (8 atoms, 288 k-points, 5 steps): 13 s on 4 vCPUs (AMD EPYC).", "r²SCAN+D3 single point with band energies (8 atoms, 392 k-points, bands at 136 k-points): 17 s on 4 vCPUs (AMD EPYC).", "s-dftd3, D3 dispersion energies at several volumes (8 atoms): 1 s on 4 vCPUs (AMD EPYC).", "Together these used 4.1 vCPU-minutes."]}}